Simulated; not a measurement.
{"formula": "ScMn6Ge6", "space_group": "P6/mmm", "property": "shifts of the vibrations at Γ with pressure", "method": {"name": "harmonic modes at Γ, from force constants by displacements in r²SCAN, in cells with 2% less and more volume, with the shape and atoms relaxed, in the same magnetic order", "program": "The DFT code, with our own scripts for the modes and their slopes", "known_error": "In our only test on a metal, Sb, the slope was nearly twice the measured one, while in 14 insulators without moments, half of 62 measured slopes, all under 10 cm⁻¹ per GPa, were met within 0.4."}, "notes": ["A Grüneisen parameter is −d ln ν/d ln V, and a slope is that times the frequency over the bulk modulus, both at zero pressure and 0 K.", "In our tests, two codes' Grüneisen parameters differed by up to 0.15 for lines above 170 cm⁻¹, and mostly by up to 0.4 for those from 90 to 150, and none under 90 was compared. For a line near 90 cm⁻¹ that pressure softens fast, they were −5.9 and −4.4.", "In our tests on 20 non-magnetic metals in r²SCAN, 1.5 times the k-points along each axis changed the highest line's Grüneisen parameter by 3% or less in 18, and by 10 and 14% in the other two.", "The k-points can move a metal's low modes far: in our tests a denser mesh raised one by half in one metal, and made a large imaginary one real in another.", "The remaining notes are on the crystal's structure and ground state.", "r²SCAN can give a metal moments that are too large, or that the real one lacks, and can choose the wrong order."], "caution": "Some of these results are doubtful; see the notes after them.", "structure": {"cell": {"a": 5.125, "c": 8.086}, "sites": [["Sc", "1a", 0, 0, 0], ["Mn", "6i", 0.5, 0, 0.2502], ["Ge", "2c", "1/3", "2/3", 0], ["Ge", "2d", "1/3", "2/3", 0.5], ["Ge", "2e", 0, 0, 0.3388]], "relaxed_in": "r²SCAN", "starting_structure": "a measured one from the Crystallography Open Database"}, "values": {"highest_mode_slope_cm-1_per_GPa": 5.0, "highest_mode_gruneisen_parameter": 2.04, "least_gruneisen_parameter_of_modes_from_50_cm-1": 0.91, "modes": [{"frequency_cm-1": 115, "symmetry": "E1u", "allowed_in": "infrared", "gruneisen_parameter": 1.8, "slope_cm-1_per_GPa": 1.5, "kinetic_energy_and_motion": "Ge 80%, Sc 20%"}, {"frequency_cm-1": 120, "symmetry": "E2g", "allowed_in": "Raman", "gruneisen_parameter": 1.4, "slope_cm-1_per_GPa": 1.2, "kinetic_energy_and_motion": "Ge 82%, Mn 18%; stretches Ge–Ge"}, {"frequency_cm-1": 124, "symmetry": "E1g", "allowed_in": "Raman", "gruneisen_parameter": 1.0, "slope_cm-1_per_GPa": 0.9, "kinetic_energy_and_motion": "Ge 51%, Mn 49%"}, {"frequency_cm-1": 126, "symmetry": "A2u", "allowed_in": "infrared", "gruneisen_parameter": 1.2, "slope_cm-1_per_GPa": 1.1, "kinetic_energy_and_motion": "Ge 69%, Sc 20%"}, {"frequency_cm-1": 149, "symmetry": "E1u", "allowed_in": "infrared", "gruneisen_parameter": 1.4, "slope_cm-1_per_GPa": 1.5, "kinetic_energy_and_motion": "Ge 85%"}, {"frequency_cm-1": 162, "symmetry": "E2g", "allowed_in": "Raman", "gruneisen_parameter": 2.0, "slope_cm-1_per_GPa": 2.4, "kinetic_energy_and_motion": "Ge 98%; stretches Ge–Ge"}, {"frequency_cm-1": 184, "symmetry": "E1g", "allowed_in": "Raman", "gruneisen_parameter": 2.01, "slope_cm-1_per_GPa": 2.7, "kinetic_energy_and_motion": "Mn 53%, Ge 47%; stretches Mn–Ge"}, {"frequency_cm-1": 194, "symmetry": "E1u", "allowed_in": "infrared", "gruneisen_parameter": 1.98, "slope_cm-1_per_GPa": 2.8, "kinetic_energy_and_motion": "Mn 52%, Ge 44%; stretches Mn–Ge"}, {"frequency_cm-1": 200, "symmetry": "B1u", "allowed_in": "neither Raman nor infrared", "gruneisen_parameter": 0.91, "slope_cm-1_per_GPa": 1.3, "kinetic_energy_and_motion": "Mn 100%"}, {"frequency_cm-1": 201, "symmetry": "B1g", "allowed_in": "neither Raman nor infrared", "gruneisen_parameter": 1.13, "slope_cm-1_per_GPa": 1.6, "kinetic_energy_and_motion": "Ge 75%, Mn 25%"}, {"frequency_cm-1": 203, "symmetry": "B2g", "allowed_in": "neither Raman nor infrared", "gruneisen_parameter": 0.93, "slope_cm-1_per_GPa": 1.4, "kinetic_energy_and_motion": "Mn 100%"}, {"frequency_cm-1": 215, "symmetry": "A1g", "allowed_in": "Raman", "gruneisen_parameter": 1.86, "slope_cm-1_per_GPa": 2.9, "kinetic_energy_and_motion": "Ge 94%; stretches Ge–Ge"}, {"frequency_cm-1": 216, "symmetry": "E1u", "allowed_in": "infrared", "gruneisen_parameter": 1.93, "slope_cm-1_per_GPa": 3.0, "kinetic_energy_and_motion": "Sc 66%, Ge 31%"}, {"frequency_cm-1": 218, "symmetry": "A2u", "allowed_in": "infrared", "gruneisen_parameter": 2.29, "slope_cm-1_per_GPa": 3.6, "kinetic_energy_and_motion": "Ge 99%; stretches Mn–Ge"}, {"frequency_cm-1": 236, "symmetry": "E2u", "allowed_in": "neither Raman nor infrared", "gruneisen_parameter": 1.74, "slope_cm-1_per_GPa": 3.0, "kinetic_energy_and_motion": "Mn 100%; stretches Mn–Ge"}, {"frequency_cm-1": 239, "symmetry": "B1g", "allowed_in": "neither Raman nor infrared", "gruneisen_parameter": 1.73, "slope_cm-1_per_GPa": 3.0, "kinetic_energy_and_motion": "Ge 100%; stretches Mn–Ge"}, {"frequency_cm-1": 248, "symmetry": "A1g", "allowed_in": "Raman", "gruneisen_parameter": 1.77, "slope_cm-1_per_GPa": 3.2, "kinetic_energy_and_motion": "Mn 94%; stretches Mn–Ge"}, {"frequency_cm-1": 265, "symmetry": "A2u", "allowed_in": "infrared", "gruneisen_parameter": 1.35, "slope_cm-1_per_GPa": 2.6, "kinetic_energy_and_motion": "Sc 74%, Ge 26%"}, {"frequency_cm-1": 281, "symmetry": "E1g", "allowed_in": "Raman", "gruneisen_parameter": 1.79, "slope_cm-1_per_GPa": 3.6, "kinetic_energy_and_motion": "Mn 98%"}, {"frequency_cm-1": 283, "symmetry": "E2g", "allowed_in": "Raman", "gruneisen_parameter": 1.63, "slope_cm-1_per_GPa": 3.3, "kinetic_energy_and_motion": "Mn 80%, Ge 20%; stretches Mn–Ge"}, {"frequency_cm-1": 286, "symmetry": "E1u", "allowed_in": "infrared", "gruneisen_parameter": 1.84, "slope_cm-1_per_GPa": 3.8, "kinetic_energy_and_motion": "Mn 94%; stretches Mn–Ge"}, {"frequency_cm-1": 314, "symmetry": "A2u", "allowed_in": "infrared", "gruneisen_parameter": 1.85, "slope_cm-1_per_GPa": 4.2, "kinetic_energy_and_motion": "Ge 52%, Mn 48%; stretches Mn–Ge"}, {"frequency_cm-1": 325, "symmetry": "B2u", "allowed_in": "neither Raman nor infrared", "gruneisen_parameter": 1.87, "slope_cm-1_per_GPa": 4.4, "kinetic_energy_and_motion": "Mn 100%"}, {"frequency_cm-1": 344, "symmetry": "B1g", "allowed_in": "neither Raman nor infrared", "gruneisen_parameter": 2.04, "slope_cm-1_per_GPa": 5.0, "kinetic_energy_and_motion": "Mn 75%, Ge 25%; stretches Mn–Ge"}], "bulk_modulus_GPa": 139, "percent_change_of_axes_for_1_percent_of_volume": {"a": 0.35, "c": 0.3}}, "ground_state": {"method": "r²SCAN", "program": "dft", "energy_above_hull_meV_per_atom": 3, "magnetic_order": "antiferromagnetic"}, "notes_on_the_results": {"notes": ["If it's really a metal, free electrons largely hide the infrared lines.", "A separate calculation of its harmonic spectrum, by frozen waves, found no imaginary mode at its own wavevectors."]}, "run_times": {"this_property": ["r²SCAN relaxation in a fixed cell, 5 runs (26 atoms, 300 k-points, spin-polarised): from 28 s (1 step) to 67 s (3 steps) on 16 vCPUs (AMD EPYC), summing to 3.8 min.", "r²SCAN finite-difference Γ-point phonons with their ground state, 3 runs (26 atoms, 300 k-points, spin-polarised): 55 to 64 min each on 16 vCPUs (AMD EPYC), summing to 2.9 h.", "Together these used 48 vCPU-hours."]}}